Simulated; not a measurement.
{"material": "amorphous La₈₂Al₁₈ oxynitride with 22% N", "family": "amorphous high-κ oxides", "design": {"base": "La", "second": "Al", "second_percent": 18, "third": null, "third_percent": 0, "fourth": null, "fourth_percent": 0, "nitrogen": 22}, "nominal_atomic_percent": {"Al": 7.66, "La": 34.87, "N": 12.64, "O": 44.83}, "method": "One cell of this glass, which learned potentials quenched from the melt and DFT then relaxed. One cell's values scatter about the glass's. Springs kept the hot anions from pairing. So fast a quench leaves more disorder than a real glass has, and the composition may really crystallise or unmix. VASP then calculated the cells in r²SCAN+rVV10 at one k-point, without spin. A cell counts as relaxed if no force is over 0.15 eV/Å. A learned potential proposes how the ions follow a strain or a field, and directions in which it slides are pinned. That can leave one cell's modulus a fifth too high. The moduli are Voigt's averages, an upper bound. Neighbours are counted within 1.32 times the cation's usual distance to its three nearest anions, and their means are over the cations. The mean bond length averages each kind of bond's median. The formation energy is from the elements' crystals and molecules, whose runs had their own cutoff and k-meshes, with no correction. The electrons' responses are plain r²SCAN's. The spectrum is of independent electrons on a finer mesh, with the empty bands raised by HSE06's shift. Tauc's line is fitted where α is 30,000 to 200,000 per cm, and no gap is given where it ends well below the cells' lowest transitions. The index is at 633 nm, from ε∞ in a finite field, with that spectrum's dispersion.", "check_against_measurements": {"summary": "Against measurements on dense films and bulk glasses of oxides and oxynitrides, this method's mean error, and its root-mean-square error in a change, were: density 1% low and 5% (45 cases); Young's modulus 18% low and 21% (29 cases); index 1% high and 3% (34 cases); dielectric constant κ 3% low and 37% (76 cases); Tauc gap 13% low and 23% (31 cases, and 1 with no value). Over amorphous materials of all sorts, they were 1% high and 2% for 50 bond lengths, and 1% high and 13% for 53 coordination numbers. No formation energy or thermal conductivity was compared.", "properties": {"density": {"bar": "met", "least_change_taken_as_resolved": "12%"}, "Young's modulus": {"bar": "missed, with an error in a change of 21% (23% among films), against a bar of 11% and 64% for predicting no change", "least_change_taken_as_resolved": "26%"}, "refractive index": {"bar": "missed, with an error in a change of 4.1% among films, against a bar of 3.5% and 19% for predicting no change", "least_change_taken_as_resolved": "7%"}, "dielectric constant κ": {"bar": "missed, with an error in a change of 37% (45% among films), against a bar of 15% and 90% for predicting no change", "least_change_taken_as_resolved": "57%"}, "Tauc gap": {"bar": "missed, with an error in a change of 23%, against a bar of 9% and 39% for predicting no change", "least_change_taken_as_resolved": "26%"}, "mean bond length": {"bar": "missed, with an error in a change of 2.7% among films, against a bar of 2% and 22% for predicting no change", "least_change_taken_as_resolved": "4%"}, "mean coordination number": {"bar": "missed, with an error in a change of 13% (15% among films), against a bar of 10% and 69% for predicting no change", "least_change_taken_as_resolved": "17%"}}}, "known_limit": "In the comparison with measurements, five of nine films with much La or Zr had a calculated κ of 1.6 to 1.8 times the measured one, though two of LaLuO₃ had a third too little. So a rise in κ that comes from adding either may not be real.", "atoms_in_the_cell": {"Al": 8, "La": 35, "N": 13, "O": 45}, "density_g_per_cm3": 5.735, "youngs_modulus_gpa": 75.601, "mean_coordination": 5.465, "mean_bond_length_angstrom": 2.37, "formation_energy_ev_per_atom": -3.053, "static_dielectric_constant": 23.951, "refractive_index": 2.184, "tauc_gap_ev": 3.51, "bulk_modulus_gpa": 78.279, "shear_modulus_gpa": 28.23, "electronic_dielectric_constant": 4.524, "hse06_gap_between_levels_at_gamma_ev": 2.913, "failures": [], "structure_from_the_learned_potential": {"cubic_cell_side_angstrom": 12.015, "positions_angstrom": {"Al": [[4.94, 2.745, 6.194], [1.497, 5.844, 11.05], [2.715, 9.539, 8.314], [5.515, 5.403, 4.964], [3.873, 0.393, 7.633], [6.13, 5.669, 2.215], [7.972, 7.272, 4.305], [5.594, 10.089, 9.27]], "La": [[0.997, 11.478, 1.752], [7.588, 4.912, 7.26], [0.941, 6.866, 8.138], [8.057, 11.249, 7.242], [11.759, 10.954, 8.092], [2.242, 9.916, 5.192], [4.427, 8.123, 2.957], [7.978, 11.653, 11.357], [3.936, 4.465, 8.749], [4.634, 7.178, 10.798], [10.376, 8.238, 5.997], [5.547, 2.573, 1.101], [5.088, 7.918, 6.995], [2.182, 9.147, 11.382], [2.426, 5.617, 5.165], [7.393, 4.934, 10.979], [1.657, 3.954, 1.386], [1.385, 2.631, 7.274], [1.736, 1.498, 10.674], [10.992, 4.5, 10.178], [4.524, 11.267, 1.054], [10.675, 8.202, 11.741], [9.258, 5.378, 2.136], [5.677, 11.342, 4.433], [11.134, 0.33, 4.929], [3.124, 1.617, 3.943], [5.963, 1.73, 9.458], [10.287, 2.021, 1.373], [8.785, 10.702, 2.793], [8.21, 7.954, 9.07], [10.855, 4.588, 5.359], [9.778, 2.155, 8.251], [7.082, 8.404, 0.721], [0.744, 7.264, 2.433], [7.754, 2.395, 4.136]], "N": [[1.246, 3.969, 10.996], [7.377, 6.991, 2.62], [6.294, 6.341, 9.174], [4.704, 5.773, 3.394], [11.907, 6.583, 10.325], [8.117, 0.599, 9.168], [2.005, 6.46, 0.695], [4.711, 0.91, 6.011], [2.41, 11.37, 11.892], [11.944, 10.279, 5.783], [3.267, 1.89, 8.651], [4.107, 9.073, 9.342], [3.073, 11.29, 3.199]], "O": [[2.388, 7.87, 3.979], [0.957, 1.631, 5.165], [5.875, 0.711, 11.69], [6.682, 9.43, 7.952], [9.747, 9.62, 8.016], [7.059, 4.125, 2.11], [5.214, 11.672, 8.6], [5.708, 3.319, 7.703], [3.378, 2.548, 1.736], [3.352, 3.337, 5.602], [4.774, 9.237, 5.046], [2.655, 8.297, 7.023], [8.942, 3.217, 6.134], [6.12, 3.734, 5.177], [11.379, 3.884, 7.685], [5.444, 3.606, 10.82], [8.056, 0.071, 4.719], [0.078, 1.2, 9.022], [8.415, 0.742, 1.378], [1.162, 9.309, 9.162], [8.594, 7.082, 11.279], [2.735, 6.335, 9.812], [9.465, 6.24, 4.481], [2.025, 4.916, 7.456], [0.457, 9.289, 0.972], [6.803, 6.572, 5.461], [8.573, 8.921, 4.648], [5.592, 1.262, 3.057], [0.827, 4.95, 3.468], [10.798, 11.935, 2.686], [5.869, 6.165, 0.514], [6.663, 9.771, 10.659], [2.62, 11.103, 7.453], [4.379, 8.912, 0.604], [9.855, 3.263, 3.321], [9.014, 9.818, 0.548], [4.507, 5.744, 6.402], [6.42, 10.191, 2.308], [9.214, 6.693, 7.477], [9.695, 4.009, 0.132], [10.634, 7.059, 1.582], [0.528, 1.686, 0.901], [0.09, 6.561, 5.932], [8.554, 3.972, 9.22], [10.115, 0.298, 6.96]]}}, "structure_relaxed_by_dft": {"cubic_cell_side_angstrom": 12.008, "positions_angstrom": {"Al": [[4.921, 2.762, 6.176], [1.488, 5.847, 11.082], [2.72, 9.519, 8.317], [5.517, 5.398, 4.944], [3.869, 0.398, 7.646], [6.118, 5.66, 2.198], [7.961, 7.279, 4.3], [5.612, 10.1, 9.256]], "La": [[1.0, 11.489, 1.754], [7.569, 4.904, 7.249], [0.943, 6.837, 8.152], [8.128, 11.204, 7.224], [11.789, 10.948, 8.067], [2.269, 9.91, 5.19], [4.452, 8.114, 2.945], [7.961, 11.655, 11.376], [3.918, 4.432, 8.811], [4.671, 7.207, 10.754], [10.384, 8.22, 5.987], [5.511, 2.58, 1.075], [5.106, 7.898, 6.993], [2.175, 9.104, 11.408], [2.434, 5.642, 5.174], [7.414, 4.926, 10.988], [1.606, 3.954, 1.406], [1.402, 2.612, 7.244], [1.773, 1.501, 10.696], [11.018, 4.501, 10.166], [4.516, 11.267, 1.028], [10.685, 8.218, 11.743], [9.245, 5.399, 2.11], [5.653, 11.345, 4.452], [11.131, 0.331, 4.895], [3.139, 1.625, 3.904], [6.026, 1.75, 9.416], [10.238, 2.01, 1.374], [8.759, 10.697, 2.804], [8.249, 7.946, 9.076], [10.843, 4.579, 5.339], [9.795, 2.149, 8.235], [7.089, 8.405, 0.719], [0.715, 7.279, 2.483], [7.744, 2.38, 4.105]], "N": [[1.245, 3.978, 10.986], [7.349, 6.985, 2.62], [6.353, 6.363, 9.155], [4.694, 5.749, 3.373], [11.898, 6.582, 10.342], [8.158, 0.541, 9.166], [1.932, 6.437, 0.752], [4.678, 0.922, 6.02], [2.397, 11.365, 11.886], [11.93, 10.253, 5.726], [3.264, 1.913, 8.643], [4.134, 9.065, 9.322], [3.083, 11.28, 3.196]], "O": [[2.42, 7.865, 3.988], [0.97, 1.603, 5.122], [5.871, 0.738, 11.65], [6.707, 9.433, 7.957], [9.795, 9.588, 8.013], [7.052, 4.132, 2.028], [5.211, 11.68, 8.606], [5.679, 3.336, 7.686], [3.314, 2.458, 1.628], [3.336, 3.339, 5.574], [4.785, 9.241, 5.056], [2.661, 8.272, 7.028], [8.933, 3.193, 6.123], [6.12, 3.733, 5.167], [11.381, 3.869, 7.652], [5.454, 3.601, 10.809], [8.033, 0.076, 4.713], [0.09, 1.184, 9.039], [8.328, 0.777, 1.45], [1.172, 9.295, 9.168], [8.594, 7.065, 11.321], [2.727, 6.356, 9.865], [9.44, 6.235, 4.48], [2.038, 4.901, 7.484], [0.463, 9.293, 1.002], [6.788, 6.588, 5.452], [8.576, 8.917, 4.651], [5.563, 1.3, 3.075], [0.797, 4.964, 3.471], [10.76, 11.924, 2.653], [5.84, 6.182, 0.513], [6.635, 9.785, 10.682], [2.625, 11.089, 7.466], [4.343, 8.909, 0.61], [9.843, 3.281, 3.287], [9.009, 9.833, 0.551], [4.523, 5.731, 6.388], [6.394, 10.181, 2.312], [9.241, 6.65, 7.507], [9.719, 4.03, 0.127], [10.592, 7.123, 1.618], [0.472, 1.676, 0.901], [0.099, 6.563, 5.92], [8.444, 3.864, 9.216], [10.163, 0.308, 6.947]]}}, "run_times": ["melt and quench on the learned potential PET-MAD-S 1.6 (with VASP's single points, to correct its pressure), 6 runs (99 to 101 atoms): 5,460 to 7,966 s each on 4 vCPUs (AMD EPYC).", "r²SCAN+rVV10 relaxation in VASP, 6 runs (99 to 101 atoms): 488 to 1,892 s each on 16 vCPUs (AMD EPYC, Intel Xeon).", "r²SCAN response to a field in VASP, 4 runs (99 to 101 atoms): 3,264 to 10,540 s each on 16 vCPUs (AMD EPYC).", "r²SCAN response to a field in VASP (again, by damped steps, as the Born charges had missed their sum rule) (101 atoms): 3,063 s on 16 vCPUs (Intel Xeon).", "r²SCAN+rVV10 force constants in VASP, 4 runs (99 to 101 atoms): 1,080 to 3,743 s each on 16 vCPUs (AMD EPYC, Intel Xeon).", "r²SCAN+rVV10 elastic constants in VASP, 6 runs (99 to 101 atoms): 2,019 to 7,042 s each on 16 vCPUs (AMD EPYC).", "HSE06 levels in VASP, 4 runs (99 to 101 atoms): 434 to 574 s each on 16 vCPUs (AMD EPYC, Intel Xeon).", "r²SCAN optical spectrum in VASP, 4 runs (99 to 101 atoms): 1,564 to 2,718 s each on 16 vCPUs (AMD EPYC)."]}